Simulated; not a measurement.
{"formula": "Ta6Fe5Ru", "space_group": "Cmmm", "property": "plasma frequency and Fermi velocity", "method": {"name": "r²SCAN", "program": "The DFT code and BoltzTraP2 26.3.1", "known_error": "In our tests on 28 metals, its plasma frequencies missed the measured ones by 13% in the median and were mostly too high, most of all in the magnets Fe and FeSn, at 1.7 and 2.6 times the measured."}, "notes": ["BoltzTraP2 interpolated the bands from 9936 irreducible k-points. The sums over the Fermi surface are at 300 K, without spin–orbit coupling. The plasma frequency is Drude's, unscreened. All electrons are taken to have one mean free path λ, which isn't calculated. Correlations that make electrons heavier are left out.", "These are the figures of the magnetic order that is given, and can change much with that order.", "The remaining notes are on the crystal's structure and ground state.", "r²SCAN puts the magnetic metals Cr, Fe and Co too low in energy beside many of their compounds, so one that has been made can seem unstable, most of all where that element is among its competing phases.", "r²SCAN can give a metal moments that are too large, or that the real one lacks, and can choose the wrong order."], "values": {"plasma_frequency_eV": 4.1, "rms_fermi_velocity_1e5_m_per_s": 3.88, "resistivity_times_mean_free_path_1e-16_ohm_m2": 12.5, "lowest_plasma_frequency_eV": 3.9, "highest_plasma_frequency_eV": 4.23, "resistivity_times_mean_free_path_along_best_axis_1e-16_ohm_m2": 11.6, "resistivity_times_mean_free_path_along_worst_axis_1e-16_ohm_m2": 13.6, "spin_polarisation_of_current_percent": 32}, "structure": {"cell": {"a": 4.36, "b": 13.092, "c": 6.155}, "sites": [["Ta", "4k", 0, 0, 0.2446], ["Ta", "8n", 0, 0.3309, 0.2483], ["Fe", "2b", 0.5, 0, 0], ["Fe", "4i", 0, 0.1662, 0], ["Fe", "4j", 0, 0.1656, 0.5], ["Ru", "2c", 0.5, 0, 0.5]], "relaxed_in": "r²SCAN", "starting_structure": "a calculated one from the Alexandria database"}, "ground_state": {"method": "r²SCAN", "program": "dft", "energy_above_hull_meV_per_atom": 46, "magnetic_order": "ferromagnetic"}, "notes_on_the_results": {"notes": ["The plasma frequency is 4.23 eV along c, 4.15 along a and 3.90 along b, with a root mean square of 4.10.", "The resistivity times λ is 11.6 × 10⁻¹⁶ Ω m² along c, 12.3 along a and 13.6 along b, with a harmonic mean of 12.5.", "The mean plasma frequency is 3.33 eV for the majority spin and 2.38 eV for the minority spin, which add in squares. In these sums the two spins have 0.51 and 0.11 states per eV and atom, with root-mean-square velocities of 3.48 and 5.39 × 10⁵ m/s. With one relaxation time, the current's spin polarisation is 32%, in favour of the majority spin."]}, "run_times": {"this_property": ["r²SCAN single point with band energies, 43 runs (12 atoms, 480 k-points, spin-polarised): from 24 s (bands at 442 k-points) to 2.2 min (bands at 441 k-points) on 16 vCPUs, summing to 30 min.", "BoltzTraP2, band interpolation and Boltzmann transport, 4 runs (12 atoms): from 8 s (19 bands, 88 irreducible k-points) to 24 s (21 bands, 1,296 irreducible k-points) on 4 vCPUs (AMD EPYC), summing to 53 s.", "BoltzTraP2, band interpolation and Boltzmann transport, 2 runs (12 atoms, 21 bands): 45 s (3,531 irreducible k-points) and 6.0 min (9,936 irreducible k-points) on 32 vCPUs.", "Together these used 12 vCPU-hours."]}}